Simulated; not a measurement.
{"formula": "La2Pd4GaSn3", "space_group": "P-4m2", "property": "electric field gradients and quadrupole couplings", "method": {"name": "r²SCAN", "program": "our DFT code", "known_error": "In our tests on 74 crystals, 83 quadrupole couplings of various elements lay typically 10% from the measured ones, and within 25% four times in five, though small ones can be far off."}, "notes": ["The gradients are for atoms at rest. Vzz is the tensor's principal value of largest size. A coupling is the size of eQVzz/h, for the isotope's tabulated quadrupole moment Q (Stone, IAEA, INDC(NDS)-0833, 2021). A site's number counts its element's sites in the structure's order.", "Spin–orbit coupling is left out, which can move the gradients at and beside Sn. In our tests it moved some heavy elements' by next to nothing, and Bi's in Bi₂Se₃ by over half."], "caution": "Some of these results are doubtful; see the notes after them.", "structure": {"cell": {"a": 4.558, "c": 10.593}, "sites": [["La", "2g", 0, 0.5, 0.2528], ["Pd", "1a", 0, 0, 0], ["Pd", "1b", 0.5, 0.5, 0], ["Pd", "2g", 0, 0.5, 0.6223], ["Ga", "1c", 0.5, 0.5, 0.5], ["Sn", "1d", 0, 0, 0.5], ["Sn", "2g", 0, 0.5, 0.8696]], "relaxed_in": "r²SCAN", "starting_structure": "a calculated one from the Alexandria database"}, "values": {"sites": {"La": {"Vzz_1e21_V_per_m2": 3.08, "asymmetry": 0.2, "isotope": "139La", "quadrupole_coupling_size_MHz": 15.3, "highest_NQR_line_MHz": 3.27}, "Pd1": {"Vzz_1e21_V_per_m2": 1.01, "asymmetry": 0.0, "isotope": "105Pd", "quadrupole_coupling_size_MHz": 16.2, "highest_NQR_line_MHz": 4.86}, "Pd2": {"Vzz_1e21_V_per_m2": 1.03, "asymmetry": 0.0, "isotope": "105Pd", "quadrupole_coupling_size_MHz": 16.5, "highest_NQR_line_MHz": 4.94}, "Pd3": {"Vzz_1e21_V_per_m2": 1.93, "asymmetry": 0.85, "isotope": "105Pd", "quadrupole_coupling_size_MHz": 30.8, "highest_NQR_line_MHz": 8.33}, "Ga": {"Vzz_1e21_V_per_m2": -3.76, "asymmetry": 0.0, "Vzz_axis": "along c", "isotope": "69Ga", "quadrupole_coupling_size_MHz": 15.5, "highest_NQR_line_MHz": 7.77}, "Sn1": {"Vzz_1e21_V_per_m2": -9.96, "asymmetry": 0.0}, "Sn2": {"Vzz_1e21_V_per_m2": 1.33, "asymmetry": 0.12}}}, "ground_state": {"method": "r²SCAN", "program": "our DFT code", "energy_above_hull_meV_per_atom": 3, "magnetic_order": "none"}, "notes_on_the_results": {"notes": ["By Löwdin's projections, Ga's p orbital along the axis of Vzz holds 0.85 electrons, and the two across it 0.71 each on average. These counts move charge from anions to cations, so they compare only between sites with like neighbours, and to about 0.03 electron. In our tests an imbalance of under 0.2 electron followed the gradient poorly.", "The gradient at Pd1, Pd2 and Pd3 is what is left of large parts that cancel. In our repeats of gradients over 0.3 × 10²¹ V/m² that passed our other checks, our DFT code's and VASP's sizes differed by over a quarter at 3 of 36 sites of Pd and 12 of 55 of Pt.", "At La, Pd1, Pd2, Pd3, Sn1 and Sn2, a coarser mesh of k-points may change the gradient by up to a quarter, or by 0.04 × 10²¹ V/m² where it is small.", "Where the asymmetry is near 1, Vzz's sign and axis say little."]}, "run_times": {"this_property": ["Our DFT code, r²SCAN single point with electric field gradients (10 atoms, 1,800 k-points): 31 s on 16 vCPUs (AMD EPYC).", "Our DFT code, r²SCAN single point with electric field gradients (10 atoms, 800 k-points): 56 s on 4 vCPUs (AMD EPYC).", "Our DFT code, r²SCAN single point (10 atoms, 384 k-points): 47 s on 4 vCPUs (AMD EPYC).", "Together these used 15 vCPU-minutes."]}}